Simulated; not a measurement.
{"formula": "(H3O)Al(H5O2)F5·2H2O", "space_group": "Pc", "property": "refractive index and optical absorption", "method": {"name": "r²SCAN+rVV10 by independent particles, moved to HSE06's gap, without excitons, local fields, phonons or spin–orbit coupling", "program": "dft", "known_error": "In our tests on 54 crystals with direct gaps over 1.2 eV, it missed the refractive index measured below the gap by 3% on average, while Abbe numbers were about a quarter too high, and absorption near the edge was often only half the measured."}, "notes": ["Local fields would lower the index and the absorption most for light polarised perpendicular to its chains.", "The onsets share the error of HSE06's gap. In our tests on 19 crystals other than halides to which it gave over 6 eV, HSE06 missed the measured gap, mostly an edge of absorption, by 0.65 eV on average, and was usually too narrow.", "The remaining notes are on the crystal's structure and ground state.", "The gap in r²SCAN+rVV10 is typically 20 to 30% too narrow, by our tests."], "values": {"refractive_index_at_long_wavelengths": 1.4, "electronic_permittivity": 1.97, "refractive_index_at_589_nm": 1.41, "refractive_index_at_589_nm_by_polarisation": {"along b": 1.39, "nearly perpendicular to the bc plane": 1.41, "at 8° from c": 1.43}, "birefringence_at_long_wavelengths": 0.031, "birefringence_at_589_nm": 0.032, "abbe_number": 110, "onset_of_direct_absorption_at_1_per_μm_eV": 8.73, "onset_above_band_gap_eV": 0.25, "onset_of_direct_absorption_at_10_per_μm_eV": 9.74, "direct_absorption_at_589_nm_per_μm": 0, "efficiency_of_an_ideal_solar_cell_0.5_μm_thick_by_direct_absorption_percent": 0.0}, "structure": {"cell": {"a": 7.798, "b": 3.635, "c": 13.51, "beta": 108.46}, "sites": [["Al", "2a", -0.0009, 0.017, 0.0008], ["O", "2a", 0.1544, 0.3878, 0.7855], ["O", "2a", 0.4704, 0.3087, 0.1751], ["O", "2a", 0.5001, 0.3542, 0.4966], ["O", "2a", 0.5375, 0.3173, 0.8339], ["O", "2a", 0.8506, 0.3864, 0.216], ["H", "2a", 0.1671, 0.2188, 0.7307], ["H", "2a", 0.1678, 0.2412, 0.8497], ["H", "2a", 0.3463, 0.2109, 0.1543], ["H", "2a", 0.3911, 0.2003, 0.4792], ["H", "2a", 0.4849, 0.4365, 0.1142], ["H", "2a", 0.5065, 0.4831, 0.7632], ["H", "2a", 0.5217, 0.4548, 0.8956], ["H", "2a", 0.606, 0.1915, 0.519], ["H", "2a", 0.6623, 0.2133, 0.8515], ["H", "2a", 0.8336, 0.2431, 0.1509], ["H", "2a", 0.8326, 0.2178, 0.2692], ["H", "2a", 1.003, 0.4964, 0.251], ["F", "2a", 0.1501, 0.0231, 0.1316], ["F", "2a", 0.1887, 0.0199, 0.952], ["F", "2a", 0.8067, 0.0243, 0.0477], ["F", "2a", 0.8437, 0.0244, 0.8693], ["F", "2a", 0.9975, 0.4809, 0.4997]], "relaxed_in": "r²SCAN+rVV10", "starting_structure": "a calculated one from the Materials Project"}, "ground_state": {"method": "r²SCAN+rVV10", "program": "dft", "energy_above_hull_meV_per_atom": 0, "magnetic_order": "none"}, "notes_on_the_results": {"notes": ["Every transition is moved up by 1.44 eV, which makes the least direct gap 8.54 eV, as in HSE06. The band gap in HSE06 is 8.48 eV, and without phonons nothing is absorbed between the two.", "The transition across r²SCAN+rVV10's least direct gap, at Γ, is weak: its Kane energy 2|p|²/m is 0.78 eV, as a mean over polarisations. That is summed over the 2 transitions within about 0.03 eV of the lowest. The first transition at that point whose mean Kane energy is 1 eV or more lies 0.96 eV higher.", "Some polarisation reaches 1 per μm at 8.62 eV, and at 8.77 eV all of them do, a spread of 0.15 eV. The first polarisation lies at 9° from a and the last at 39° from c, 79° apart."]}, "run_times": {"this_property": ["HSE06 single point with band energies (46 atoms, 18 k-points, bands at 6 k-points): 47 s on 16 vCPUs (AMD EPYC).", "r²SCAN+rVV10 single point with independent-particle optics, 2 runs (46 atoms, 48 k-points): 26 s (1 k-point for the optics, 78 empty bands) and 3.4 min (109 empty bands) on 16 vCPUs (AMD EPYC).", "Together these used 74 vCPU-minutes."]}}